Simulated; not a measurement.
{"formula": "AgCdAlF6", "space_group": "P-31c", "property": "effective masses", "method": {"name": "r²SCAN without spin–orbit coupling or phonons, as the bare bands' conductivity masses, averaged over each edge's carriers at 300 K", "program": "The DFT code and BoltzTraP2 26.3.1", "known_error": "We have no test on bands as narrow as its holes', whose masses depend strongly on the functional, and whose real carriers often hop as small polarons, while in our tests the electrons' masses of 12 semiconductors were 8% off HSE06's."}, "notes": ["A carrier's mass is the harmonic mean over directions.", "The distance to the next band is the least at one k-point, among the states within 0.1 eV of the edge.", "Coordinates of k are in the reciprocal axes of the conventional cell.", "The remaining notes are on the crystal's structure and ground state.", "r²SCAN puts Cu's and Ag's filled d levels too high, so such a compound's gap is typically 1 to 2 eV too narrow, and can close."], "structure": {"cell": {"a": 5.52, "c": 9.437}, "sites": [["Ag", "2b", 0, 0, 0], ["Cd", "2c", "1/3", "2/3", 0.25], ["Al", "2d", "2/3", "1/3", 0.25], ["F", "12i", 0.0563, 0.4009, 0.6416]], "relaxed_in": "r²SCAN", "starting_structure": "a calculated one from the Alexandria database"}, "values": {"electron_mass_mₑ": 0.54, "electron_masses_by_direction_mₑ": {"in the ab plane": 0.51, "along c": 0.6}, "electron_density_of_states_mass_mₑ": 0.54, "effective_density_of_conduction_states_at_300_K_per_cm3": 9.8e+18, "conduction_bottom_at": "Γ", "distance_to_the_next_conduction_band_eV": 1.39, "hole_mass_mₑ": 7.6, "hole_masses_by_direction_mₑ": {"in the ab plane": 8.4, "along c": 6.4}, "hole_density_of_states_mass_mₑ": 26, "effective_density_of_valence_states_at_300_K_per_cm3": 3.3e+21, "valence_top_at": "near k = (0.44, −0.22, 0.44)", "distance_to_the_next_valence_band_eV": 0.0}, "ground_state": {"method": "r²SCAN", "program": "dft", "energy_above_hull_meV_per_atom": 51, "magnetic_order": "none"}, "notes_on_the_results": {"notes": ["The valence band comes within 0.02 eV of its top at Γ too."]}, "run_times": {"this_property": ["r²SCAN single point with band energies, 2 runs (18 atoms, 48 k-points): 10 s (bands at 1 k-point) and 18 s (bands at 40 k-points) on 4 vCPUs (Intel Xeon).", "r²SCAN single point with band energies, 4 runs (18 atoms, 48 k-points): from 8 s (bands at 238 k-points) to 35 s (bands at 320 k-points) on 16 vCPUs, summing to 81 s.", "BoltzTraP2, band interpolation and Boltzmann transport (18 atoms, 5 bands, 331 irreducible k-points): 8 s on 4 vCPUs (AMD EPYC).", "Together these used 24 vCPU-minutes."]}}